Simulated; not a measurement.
{"formula": "Li8Ta2O9", "space_group": "P-1", "property": "point defect", "of": {"defect": "Ti on Ta's site", "site": ["Ta", "2i", 0.1403, 0.1231, 0.8558]}, "method": {"name": "r²SCAN supercell at one k-point, searched from several starting structures in PBEsol, corrected for its size, and set against HSE06's band edges", "program": "VASP 6.6.1, with our DFT code for the band edges and the permittivity, and pydefect 0.10.1 for the correction", "known_error": "Twenty-four acceptors' levels were 0.26 eV from measured ones on average, and mostly too deep; formation energies were 0.5 eV off for Schottky and Frenkel pairs, nearly all in halides, and a like calculation of neutral oxygen vacancies was 0.8 eV off."}, "notes": ["The band edges are HSE06's, by our DFT code, 5.6 eV apart. Aligned by the mean electrostatic potential, HSE06's valence-band top lies 0.77 eV below r²SCAN's, and its conduction-band bottom 0.31 eV above r²SCAN's, whose gap is 4.49 eV with the supercell's settings. These values leave out spin–orbit coupling, which narrows the ground state's gap by 0.03 eV. Unless it is said below, a deep level stays put while those edges move, so its depth changes by that edge's shift.", "This Ti has no valence electron left to give once the defect's charge is −1, so at +1 the further holes are on the host's atoms. Only the nearest neighbours are listed, so longer bonds may be left out.", "The remaining notes are on the crystal's structure and ground state.", "In a wide-gap oxide of Ti, V, Nb, Ta, Mo or W, the gap in r²SCAN is typically 0 to 15% below the measured edge of absorption, by our tests."], "caution": "Some of these results are doubtful; see the notes after them.", "structure": {"cell": {"a": 5.846, "b": 8.753, "c": 15.172, "alpha": 87.21, "beta": 79.21, "gamma": 70.63}, "sites": [["Li", "2i", 0.0259, 0.1259, 0.0415], ["Li", "2i", 0.0695, 0.6217, 0.4637], ["Li", "2i", 0.0909, 0.878, 0.7354], ["Li", "2i", 0.0976, 0.4095, 0.1404], ["Li", "2i", 0.1726, 0.6242, 0.237], ["Li", "2i", 0.1753, 0.8704, 0.5369], ["Li", "2i", 0.2061, 0.3729, 0.9603], ["Li", "2i", 0.242, 0.9095, 0.3479], ["Li", "2i", 0.287, 0.6269, 0.0493], ["Li", "2i", 0.2897, 0.3757, 0.764], ["Li", "2i", 0.3292, 0.1295, 0.4459], ["Li", "2i", 0.3716, 0.8388, 0.1587], ["Li", "2i", 0.4188, 0.379, 0.5219], ["Li", "2i", 0.4405, 0.877, 0.9794], ["Li", "2i", 0.4481, 0.1237, 0.2623], ["Li", "2i", 0.4727, 0.6602, 0.6468], ["Ta", "2i", 0.0077, 0.375, 0.3487], ["Ta", "2i", 0.1403, 0.1231, 0.8558], ["Ta", "2i", 0.2427, 0.129, 0.6391], ["Ta", "2i", 0.391, 0.6254, 0.8543], ["O", "2i", 0.0223, 0.355, 0.857], ["O", "2i", 0.0361, 0.1384, 0.5549], ["O", "2i", 0.0408, 0.874, 0.2524], ["O", "2i", 0.1021, 0.3766, 0.6591], ["O", "2i", 0.1005, 0.6351, 0.9401], ["O", "2i", 0.1304, 0.1434, 0.3433], ["O", "2i", 0.1459, 0.8889, 0.0632], ["O", "2i", 0.194, 0.6238, 0.7496], ["O", "2i", 0.205, 0.3852, 0.4359], ["O", "2i", 0.2641, 0.8733, 0.8414], ["O", "2i", 0.277, 0.6128, 0.5605], ["O", "2i", 0.3088, 0.3724, 0.247], ["O", "2i", 0.3413, 0.1117, 0.9426], ["O", "2i", 0.3591, 0.8968, 0.6425], ["O", "2i", 0.4217, 0.1255, 0.7501], ["O", "2i", 0.4231, 0.3627, 0.0569], ["O", "2i", 0.4753, 0.8556, 0.441], ["O", "2i", 0.4886, 0.6056, 0.1559]], "relaxed_in": "r²SCAN", "starting_structure": "a guess, made by putting other elements into another crystal's structure, and relaxing or resizing it with learned potentials"}, "values": {"stable_charges": null, "transition_levels": null, "formation_energy_with_fermi_level_at_valence_band_top_eV": null, "formation_energy_with_fermi_level_in_mid_gap_eV": null}, "ground_state": {"method": "r²SCAN", "program": "our DFT code", "energy_above_hull_meV_per_atom": 0, "magnetic_order": "none"}, "notes_on_the_results": {"notes": ["Charges from +3 to −1 were calculated, in a supercell of 152 atoms whose images lie 8.8 Å apart. There, at one mean-value k-point, away from Γ, VASP relaxed 18 defect structures with PBEsol, and then, with r²SCAN, the best at each charge that the defect held. A relaxation stops, often at its first step in the second functional, once it is predicted to gain under 4 meV more in the first or 8 meV in the second, and that gain is counted. One that runs out of steps may have up to 50 meV left. The size correction (after Kumagai and Oba) uses a static permittivity of 15.5 to 18.0 by axis. Of three sites it is on the one that is lowest at a charge of −1, by 0.06 and 0.13 eV in PBEsol. Its other charges were started only there, and on another site its levels may differ. Of the four sites that Ta has, only three were calculated.", "The defect's levels aren't settled, since at a charge of 0 a run didn't finish or didn't settle.", "The study goes on without counting those runs of the defect, so none of the numbers below is settled. As the Fermi level rises through the gap, the defect's charge goes from +1 to −1. (+1/−1) lies 1.13 eV above the valence-band top and 4.43 eV below the conduction-band bottom. It takes more than one electron at once, but there the charge 0 lies 0.02 eV higher, so near that a negative U isn't shown. A missing state could only deepen the acceptor level.", "At a charge of −1, it has 6 O at 1.85 to 2.15 Å, where Ta had 6 O at 1.90 to 2.11 Å. At a charge of +1, it has 6 O at 1.82 to 2.15 Å, where Ta had 6 O at 1.90 to 2.11 Å, and lies 0.4 Å off the site, and 2 O atoms have moved 0.6 to 0.7 Å off their sites, and two O have formed a bond of 1.53 Å.", "Formation energy, not settled: −0.36 eV with the Fermi level in mid-gap (0.16 eV at the valence-band top and −3.14 eV at the conduction-band bottom), under the conditions of growth that favour the defect most, with chemical potentials, counted from the elements at 0 K, of −9.01 eV for Ti and −10.05 eV for Ta, in equilibrium with O₂ gas at 1000 K and 1 bar and solid Li₄TiO₄ from the Materials Project. Where the energy is below zero, the defect would form until it had moved the Fermi level.", "At a charge of 0 the defect can capture an electron from the conduction-band bottom, which frees 4.46 eV. Its luminescence isn't settled, since its levels aren't, so these numbers are only for information. The atoms then move, by 1.7 amu^½ Å in mass-weighted distance, and give 1.11 eV to phonons, so the emission peaks at 3.34 eV. Of that relaxation, 0.35 eV is the correction for the cell's size, mostly for the ions' polarisation beyond it. The motion and its forces are only those within the cell. By the forces that set off that motion, the phonons' mean energy is 72 meV, and so the Huang–Rhys factor is 15. That makes the band 0.67 eV wide at half its height in the cold, and 0.71 eV at 300 K. The two states' parabolas cross 2.5 eV up, which is the classical barrier to capture without light. Any error in HSE06's gap passes into these energies. This capture is at the level (0/−1), 1.11 eV above the valence-band top and 4.46 eV below the conduction-band bottom. That isn't among the levels above, since the state at a charge of 0 misses being stable by 0.02 eV where it comes nearest. In that state, with one unpaired electron and 49% of the atoms' spin on one O, it has 6 O at 1.85 to 2.10 Å, where Ta had 6 O at 1.90 to 2.11 Å.", "At a charge of 0 at least one starting structure didn't settle, or rearranged the whole cell, and is left out. Where Ti has a partly filled d or f shell, its levels are less sure, since r²SCAN misplaces such a shell."]}, "run_times": {"this_property": ["Our DFT code, r²SCAN single point (76 atoms, 16 k-points): 16 s on 16 vCPUs (AMD EPYC).", "Our DFT code, HSE06 single point with band energies (76 atoms, 12 k-points, bands at 6 k-points): 6.6 min on 32 vCPUs (AMD EPYC).", "Our DFT code, r²SCAN single point with band energies (76 atoms, 30 k-points, bands at 4 k-points): 20 s on 16 vCPUs (AMD EPYC).", "Our DFT code, r²SCAN DFPT Γ-point phonons, permittivity and Born charges with their ground state (76 atoms, 16 k-points, further k-points of its own for the field's response): 7.3 min on 16 vCPUs (AMD EPYC).", "pydefect, finite-size charge corrections, 19 runs: 2 to 4 s each on 4 vCPUs, summing to 62 s.", "Its runs, timed or not, include those on the perfect crystal, and any on an element, but not those behind its hull of competing phases."]}}